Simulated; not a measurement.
{"material": "amorphous Ta₀.₉Ga₀.₁O₂.₄ on monolayer WSe₂", "family": "amorphous insulators on monolayer channels", "design": {"channel": "WSe2", "host": "Ta", "guest": "Ga", "share": 0.1, "nitrogen": 0}, "what": "one periodic stack of amorphous Ta₀.₉Ga₀.₁O₂.₄ and monolayer WSe₂, with two interfaces", "formula": "Ga3Ta31W12H8O86Se24", "method": "A stack is periodic, with one perfect trigonal prismatic sheet of 12 formula units between the two faces of a film of the insulator. The film was melted and quenched alone by the learned potential PET-MAD, with every mass set to 25 u, and four hydrogens on each face, which extra anions balance (two H₂O in an oxide). Restraints kept it within 21 Å, the anions apart, and each hydrogen on an anion near its face. That potential, with D3's dispersion, laid the sheet on the film and set the stack's height. Then r²SCAN+rVV10 relaxed its atoms for up to about eight steps at Γ, and r²SCAN at one other k-point lined up the sheet and the film's middle by the potentials at their atoms. The insulator's edges are medians over 6 cells of the glass alone, which PET-MAD quenched and r²SCAN relaxed. They are from PBE0 with 1/ε∞ of exact exchange, in one snapshot of PET-MAD's zero-point and 300 K vibrations. The sheet is cut from the 2H crystal, as r²SCAN+rVV10 relaxes that. Its edges are the free sheet's in HSE06, each moved as spin–orbit coupling moves r²SCAN's. The code is our DFT code, but for the crystal, the spin–orbit shifts and the glass's ε∞, which are VASP's.", "check_against_measurements": {"summary": "This method failed its check, against 20 barriers for holes by photoemission on MoS₂ and WS₂ of one or more layers. A change of insulator was 1.31 eV off (root mean square), where 0.5 was allowed and predicting no change gives 1.28. The values were 1.0 eV off, and the worst, one each of TiO₂ and ZnO, 2.5 eV. Three changes of channel on silica were 0.95 eV off, against 0.57. Six conduction edges by internal photoemission were from 0.4 eV too low to 1.4 eV too high. These figures are from before hydrogen was tethered to the anions in the melt. The channel's gap, which the barrier for electrons subtracts, is unchecked, as are the density, the permittivity and the bonds.", "properties": {}}, "caveats": ["The barriers rest on the dipoles of the film's faces, which the potential and the assumed amount of hydrogen set, and the standard errors leave that out. The potential feels no long-range field, and nothing keeps a film unpolarised. So a stack's barriers are for the film's middle, between faces whose own can differ by 2 eV. An insulator that is grown on a sheet may meet it quite differently, and its screening of the sheet's gap isn't included.", "A stack has a gap if r²SCAN gives it over 0.3 eV at its one k-point. The others are averaged in, and the mean is unsound if they are the majority.", "By our own rule, a cell is partly crystallised if its cations' strongest Bragg peak is over half a perfect crystal's. Glassy ones have 0.15 to 0.4 of it, and some lie between.", "The hybrid's gaps of these glasses can miss those of real films by about 2 eV either way. Silica's is 9.9 eV against a measured 8.9 (Afanas'ev and Stesmans, 2000).", "The quick quench leaves defects in some films, such as molecules of water, or silicon with under four anions."], "this_stack": {"electron_barrier_ev": 0.145, "hole_barrier_ev": 3.748, "r2scan_gap_at_one_k_point_ev": 1.678}, "mean_of_all_stacks": {"electron_barrier_ev": 0.244, "hole_barrier_ev": 3.649, "percent_with_a_gap": 100.0}, "partly_crystallised": false, "strongest_bragg_peak_of_the_cations": 0.265, "closest_pair_across_without_hydrogen": {"atoms": "Se–O", "angstrom": 2.9}, "hydrogens_on_no_anion": 0, "oxygens_with_two_or_more_hydrogens": 0, "quench_ps": 14.1, "structure_from_learned_potential": {"lattice_angstrom": [[11.424, 0.0, 0.0], [-5.712, 9.894, 0.0], [0.0, 0.0, 24.719]], "sites_fractional": [["W", 0.1578, 0.6666, 0.069], ["Se", 0.8253, 0.3354, 0.0004], ["Se", 0.8244, 0.3339, 0.1354], ["W", 0.325, 0.0009, 0.0687], ["Se", 0.9926, 0.6685, 0.0016], ["Se", 0.9912, 0.6675, 0.1362], ["W", 0.1579, 0.1677, 0.069], ["Se", 0.8249, 0.8341, 0.0018], ["Se", 0.8249, 0.8354, 0.1359], ["W", 0.3244, 0.5003, 0.0691], ["Se", 0.9917, 0.167, 0.001], ["Se", 0.9907, 0.1678, 0.1357], ["W", 0.4917, 0.8337, 0.0692], ["Se", 0.1589, 0.501, 0.0012], ["Se", 0.1562, 0.4988, 0.1353], ["W", 0.4927, 0.3345, 0.0685], ["Se", 0.158, 0.0012, 0.0022], ["Se", 0.1589, 0.0016, 0.1362], ["W", 0.6583, 0.6675, 0.0692], ["Se", 0.3249, 0.3342, 0.0017], ["Se", 0.3263, 0.3341, 0.1358], ["W", 0.8246, 0.0017, 0.0683], ["Se", 0.4912, 0.6666, 0.0023], ["Se", 0.4914, 0.6671, 0.1365], ["W", 0.658, 0.1691, 0.0675], ["Se", 0.3256, 0.8329, 0.0026], ["Se", 0.3247, 0.834, 0.1362], ["W", 0.825, 0.501, 0.0686], ["Se", 0.49, 0.1669, 0.0008], ["Se", 0.492, 0.1681, 0.1358], ["W", 0.9918, 0.8347, 0.0691], ["Se", 0.6591, 0.5019, 0.0016], ["Se", 0.6581, 0.5005, 0.1362], ["W", 0.9906, 0.3337, 0.0679], ["Se", 0.6573, 0.0002, 0.001], ["Se", 0.6578, 0.0039, 0.1343], ["O", 0.4685, 0.3279, 0.2687], ["O", 0.3178, 0.5442, 0.374], ["O", 0.1059, 0.4155, 0.8417], ["O", 0.54, 0.0066, 0.4179], ["O", 0.7044, 0.9382, 0.2404], ["Ta", 0.1636, 0.5147, 0.5002], ["Ta", 0.4167, 0.2775, 0.8217], ["Ta", 0.3425, 0.969, 0.8428], ["O", 0.4107, 0.1708, 0.5445], ["Ta", 0.4881, 0.3941, 0.6978], ["O", 0.1594, 0.6595, 0.3338], ["O", 0.8682, 0.7426, 0.6609], ["Ta", 0.8526, 0.5157, 0.5247], ["O", 0.2687, 0.9321, 0.9066], ["O", 0.6393, 0.733, 0.5421], ["O", 0.1784, 0.2066, 0.5555], ["O", 0.2792, 0.7207, 0.5229], ["O", 0.696, 0.0232, 0.8049], ["O", 0.0172, 0.6727, 0.561], ["O", 0.8683, 0.9652, 0.7185], ["O", 0.6714, 0.7735, 0.6465], ["O", 0.1223, 0.5914, 0.4388], ["Ta", 0.0989, 0.1787, 0.2979], ["O", 0.3549, 0.9181, 0.5903], ["O", 0.9153, 0.9999, 0.6155], ["O", 0.0548, 0.0088, 0.2714], ["O", 0.356, 0.2511, 0.65], ["O", 0.2516, 0.2186, 0.3536], ["Ta", 0.6927, 0.9586, 0.4399], ["O", 0.119, 0.7554, 0.6914], ["O", 0.0484, 0.2295, 0.3704], ["Ta", 0.7575, 0.7731, 0.7252], ["O", 0.5984, 0.5772, 0.4061], ["Ta", 0.587, 0.8301, 0.8138], ["O", 0.5361, 0.379, 0.8795], ["Ta", 0.4794, 0.684, 0.6721], ["O", 0.4663, 0.9749, 0.7657], ["O", 0.8185, 0.8026, 0.3046], ["O", 0.5877, 0.807, 0.7321], ["O", 0.9482, 0.4087, 0.3543], ["O", 0.8437, 0.6771, 0.7559], ["Ta", 0.4605, 0.3344, 0.514], ["O", 0.8563, 0.4758, 0.4468], ["O", 0.1428, 0.8815, 0.4872], ["O", 0.3571, 0.3181, 0.4525], ["Ta", 0.522, 0.0168, 0.3456], ["O", 0.4587, 0.8834, 0.8621], ["O", 0.3543, 0.3721, 0.7675], ["Ta", 0.3218, 0.6489, 0.315], ["O", 0.3226, 0.0128, 0.6907], ["O", 0.8098, 0.2947, 0.8193], ["O", 0.0835, 0.0613, 0.4502], ["O", 0.6917, 0.1663, 0.3235], ["O", 0.7558, 0.3586, 0.5681], ["Ta", 0.2992, 0.8567, 0.7251], ["O", 0.1937, 0.305, 0.2496], ["O", 0.6291, 0.3994, 0.662], ["O", 0.4315, 0.4273, 0.5674], ["O", 0.3038, 0.3522, 0.8607], ["O", 0.353, 0.736, 0.6982], ["O", 0.1723, 0.4651, 0.745], ["O", 0.8302, 0.5576, 0.3557], ["O", 0.8825, 0.4796, 0.6607], ["Ta", 0.9827, 0.3836, 0.7827], ["O", 0.4041, 0.0779, 0.3329], ["Ta", 0.8689, 0.2264, 0.3519], ["O", 0.6783, 0.9338, 0.3577], ["O", 0.5691, 0.326, 0.3829], ["O", 0.5313, 0.7754, 0.4412], ["O", 0.5052, 0.6654, 0.2973], ["Ta", 0.6461, 0.1526, 0.7871], ["Ta", 0.2516, 0.3497, 0.6071], ["O", 0.5238, 0.3071, 0.7583], ["Ta", 0.9257, 0.1246, 0.6742], ["O", 0.8148, 0.1478, 0.4221], ["O", 0.0241, 0.7758, 0.3975], ["O", 0.6944, 0.2255, 0.7192], ["Ta", 0.6756, 0.8231, 0.3001], ["O", 0.7694, 0.6015, 0.5725], ["O", 0.2489, 0.5508, 0.2524], ["Ta", 0.7886, 0.7653, 0.5886], ["O", 0.3737, 0.4872, 0.6646], ["Ta", 0.1855, 0.8198, 0.5477], ["O", 0.8401, 0.6692, 0.473], ["Ta", 0.938, 0.6344, 0.7032], ["Ga", 0.0599, 0.0324, 0.572], ["Ga", 0.4556, 0.5952, 0.4228], ["O", 0.1073, 0.2419, 0.6578], ["Ta", 0.172, 0.2328, 0.4258], ["Ta", 0.4903, 0.7581, 0.5258], ["Ta", 0.3707, 0.0795, 0.6178], ["O", 0.8219, 0.8982, 0.4397], ["O", 0.5825, 0.5887, 0.7142], ["O", 0.6406, 0.4242, 0.4912], ["O", 0.2792, 0.0991, 0.8219], ["O", 0.9726, 0.5331, 0.7601], ["O", 0.6215, 0.946, 0.5126], ["O", 0.2181, 0.827, 0.7945], ["O", 0.9325, 0.8773, 0.5353], ["O", 0.2, 0.4603, 0.5746], ["O", 0.5555, 0.1537, 0.6275], ["O", 0.9212, 0.1645, 0.2876], ["O", 0.6151, 0.798, 0.8884], ["O", 0.4493, 0.7257, 0.6015], ["O", 0.1699, 0.9651, 0.5928], ["O", 0.4269, 0.8435, 0.3113], ["O", 0.1339, 0.3507, 0.4661], ["O", 0.5187, 0.159, 0.8393], ["Ga", 0.4282, 0.2488, 0.3335], ["Ta", 0.6997, 0.4891, 0.4101], ["Ta", 0.2747, 0.4711, 0.8025], ["O", 0.9407, 0.2317, 0.7395], ["O", 0.8257, 0.1928, 0.6388], ["Ta", 0.7339, 0.2991, 0.6418], ["O", 0.9927, 0.4615, 0.5266], ["O", 0.3757, 0.5741, 0.4915], ["O", 0.4079, 0.6491, 0.8091], ["O", 0.7248, 0.7868, 0.8026], ["Ta", 0.0126, 0.6007, 0.3826], ["Ta", 0.962, 0.8467, 0.454], ["H", 0.7856, 0.0269, 0.2426], ["H", 0.4357, 0.3902, 0.265], ["H", 0.9746, 0.9214, 0.2829], ["H", 0.2273, 0.4543, 0.2469], ["H", 0.607, 0.3607, 0.8891], ["H", 0.6776, 0.7653, 0.893], ["H", 0.2982, 0.3535, 0.8998], ["H", 0.451, 0.852, 0.8989]]}, "structure_after_r2scan": {"lattice_angstrom": [[11.424, 0.0, 0.0], [-5.712, 9.894, 0.0], [0.0, 0.0, 24.719]], "sites_fractional": [["W", 0.1243, 0.6332, 0.0679], ["Se", 0.7922, 0.3022, 0.9995], ["Se", 0.7906, 0.3004, 0.1348], ["W", 0.2914, 0.9676, 0.0671], ["Se", 0.959, 0.6345, 0.9999], ["Se", 0.9582, 0.6344, 0.1355], ["W", 0.1236, 0.1331, 0.0676], ["Se", 0.792, 0.8007, 0.0001], ["Se", 0.7917, 0.8006, 0.1343], ["W", 0.2913, 0.4679, 0.0678], ["Se", 0.9578, 0.1339, 0.9997], ["Se", 0.9569, 0.1332, 0.1352], ["W", 0.4577, 0.7999, 0.0673], ["Se", 0.1246, 0.4672, 0.0], ["Se", 0.1237, 0.4661, 0.1353], ["W", 0.4589, 0.3011, 0.0671], ["Se", 0.1245, 0.9676, 0.9999], ["Se", 0.1254, 0.9674, 0.1352], ["W", 0.6242, 0.6338, 0.0673], ["Se", 0.2906, 0.3006, 0.0001], ["Se", 0.2923, 0.3004, 0.1345], ["W", 0.7907, 0.9677, 0.067], ["Se", 0.4573, 0.6332, 0.9997], ["Se", 0.4587, 0.6344, 0.1353], ["W", 0.624, 0.1356, 0.0665], ["Se", 0.2909, 0.7991, 0.0005], ["Se", 0.2916, 0.8009, 0.1352], ["W", 0.7922, 0.4683, 0.0676], ["Se", 0.4571, 0.1344, 0.9991], ["Se", 0.458, 0.1346, 0.1347], ["W", 0.9591, 0.801, 0.0675], ["Se", 0.6262, 0.4684, 0.0002], ["Se", 0.6246, 0.4674, 0.1352], ["W", 0.9576, 0.3002, 0.0674], ["Se", 0.6237, 0.9679, 0.9995], ["Se", 0.6228, 0.9695, 0.1334], ["O", 0.479, 0.3569, 0.2775], ["O", 0.3114, 0.5461, 0.3768], ["O", 0.1155, 0.4257, 0.8416], ["O", 0.5467, 0.0159, 0.4195], ["O", 0.7031, 0.9131, 0.2391], ["Ta", 0.1767, 0.5284, 0.4991], ["Ta", 0.4272, 0.2875, 0.8208], ["Ta", 0.3492, 0.9766, 0.8422], ["O", 0.4223, 0.1829, 0.5446], ["Ta", 0.4973, 0.404, 0.6971], ["O", 0.1648, 0.665, 0.3332], ["O", 0.8808, 0.7542, 0.6597], ["Ta", 0.863, 0.5246, 0.5256], ["O", 0.2708, 0.9329, 0.9044], ["O", 0.6497, 0.7409, 0.5412], ["O", 0.1891, 0.2201, 0.5545], ["O", 0.2906, 0.7319, 0.5234], ["O", 0.7034, 0.0324, 0.8029], ["O", 0.0263, 0.684, 0.5641], ["O", 0.8799, 0.9757, 0.7166], ["O", 0.6837, 0.7856, 0.6459], ["O", 0.1329, 0.6053, 0.4387], ["Ta", 0.1026, 0.1874, 0.3006], ["O", 0.3617, 0.9272, 0.5921], ["O", 0.9275, 0.0142, 0.6137], ["O", 0.0643, 0.0179, 0.2752], ["O", 0.3657, 0.2623, 0.6483], ["O", 0.2539, 0.2244, 0.3575], ["Ta", 0.7038, 0.9753, 0.4417], ["O", 0.131, 0.7644, 0.6886], ["O", 0.0441, 0.2208, 0.3746], ["Ta", 0.7701, 0.784, 0.7246], ["O", 0.6074, 0.583, 0.4109], ["Ta", 0.5991, 0.839, 0.8136], ["O", 0.5585, 0.3995, 0.8722], ["Ta", 0.4915, 0.6945, 0.6716], ["O", 0.4785, 0.9925, 0.761], ["O", 0.8347, 0.8213, 0.3187], ["O", 0.6, 0.8172, 0.7317], ["O", 0.9572, 0.4134, 0.3569], ["O", 0.8574, 0.6885, 0.7546], ["Ta", 0.4706, 0.3455, 0.5136], ["O", 0.8679, 0.487, 0.4475], ["O", 0.1484, 0.8824, 0.4862], ["O", 0.3631, 0.3264, 0.4531], ["Ta", 0.5286, 0.03, 0.3474], ["O", 0.4711, 0.8969, 0.86], ["O", 0.3717, 0.389, 0.7675], ["Ta", 0.3318, 0.6599, 0.3181], ["O", 0.3235, 0.0238, 0.6901], ["O", 0.8202, 0.3031, 0.8197], ["O", 0.0928, 0.0684, 0.4563], ["O", 0.6956, 0.185, 0.3266], ["O", 0.7665, 0.3662, 0.5679], ["Ta", 0.3113, 0.8694, 0.7231], ["O", 0.2095, 0.3174, 0.2552], ["O", 0.6384, 0.4095, 0.661], ["O", 0.4427, 0.4401, 0.5664], ["O", 0.3082, 0.3555, 0.8592], ["O", 0.3659, 0.7473, 0.6972], ["O", 0.1847, 0.4738, 0.745], ["O", 0.8364, 0.5618, 0.3557], ["O", 0.8913, 0.4894, 0.6594], ["Ta", 0.9923, 0.392, 0.7832], ["O", 0.4063, 0.0867, 0.3375], ["Ta", 0.8704, 0.2302, 0.3536], ["O", 0.7027, 0.9696, 0.3575], ["O", 0.5751, 0.3317, 0.3863], ["O", 0.5458, 0.7887, 0.4394], ["O", 0.5227, 0.6821, 0.3213], ["Ta", 0.6551, 0.1636, 0.787], ["Ta", 0.2623, 0.3621, 0.6064], ["O", 0.5262, 0.3072, 0.755], ["Ta", 0.936, 0.1358, 0.6732], ["O", 0.821, 0.1643, 0.4272], ["O", 0.0292, 0.7828, 0.3966], ["O", 0.7105, 0.2443, 0.7197], ["Ta", 0.6911, 0.837, 0.3076], ["O", 0.7769, 0.6081, 0.5731], ["O", 0.2833, 0.5672, 0.2539], ["Ta", 0.7994, 0.7736, 0.5882], ["O", 0.385, 0.4973, 0.6641], ["Ta", 0.1934, 0.8289, 0.5484], ["O", 0.8494, 0.6783, 0.4744], ["Ta", 0.9508, 0.6442, 0.7021], ["Ga", 0.0684, 0.0447, 0.5685], ["Ga", 0.4666, 0.6103, 0.4171], ["O", 0.1175, 0.2559, 0.6567], ["Ta", 0.1758, 0.2381, 0.4288], ["Ta", 0.5006, 0.7647, 0.5248], ["Ta", 0.3776, 0.0906, 0.6179], ["O", 0.8318, 0.9119, 0.4403], ["O", 0.5954, 0.5997, 0.7131], ["O", 0.6524, 0.4328, 0.4924], ["O", 0.2901, 0.1091, 0.822], ["O", 0.9844, 0.5422, 0.7589], ["O", 0.6284, 0.9538, 0.5138], ["O", 0.2301, 0.8356, 0.7919], ["O", 0.9411, 0.8846, 0.5351], ["O", 0.2134, 0.474, 0.5734], ["O", 0.5629, 0.1628, 0.6288], ["O", 0.9304, 0.1794, 0.2891], ["O", 0.628, 0.8107, 0.8876], ["O", 0.4607, 0.7339, 0.6008], ["O", 0.18, 0.9795, 0.5901], ["O", 0.4378, 0.8559, 0.3133], ["O", 0.1402, 0.3612, 0.4669], ["O", 0.5276, 0.1678, 0.839], ["Ga", 0.4313, 0.2585, 0.3376], ["Ta", 0.7082, 0.4959, 0.4114], ["Ta", 0.2857, 0.4816, 0.8031], ["O", 0.9522, 0.2418, 0.7388], ["O", 0.8321, 0.1994, 0.6382], ["Ta", 0.7419, 0.3075, 0.6423], ["O", 0.007, 0.4776, 0.5272], ["O", 0.3863, 0.5869, 0.4881], ["O", 0.421, 0.6604, 0.8092], ["O", 0.7403, 0.8004, 0.8015], ["Ta", 0.019, 0.6064, 0.3822], ["Ta", 0.9691, 0.8538, 0.453], ["H", 0.7851, 0.9715, 0.2194], ["H", 0.4023, 0.3581, 0.2614], ["H", 0.9884, 0.9327, 0.2904], ["H", 0.253, 0.4668, 0.25], ["H", 0.6214, 0.3804, 0.8905], ["H", 0.691, 0.7811, 0.897], ["H", 0.2835, 0.3405, 0.8972], ["H", 0.4678, 0.8689, 0.8972]]}, "definitions": "The barrier for holes is the channel's valence edge less the insulator's, and that for electrons is the insulator's conduction edge less the channel's. By our own rule, the glass's valence edge passes over one filled level for every 20 anions, which in oxides usually puts it 0.2 to 0.7 eV under the highest, and with nitrogen can put it further. Its conduction edge passes over up to as many empty levels that are spread over fewer than ten atoms.", "run_times": ["r²SCAN and HSE06 on the channel in our DFT code, 2 runs (3 to 12 atoms): 24 to 45 s each on 16 vCPUs (AMD EPYC, Intel Xeon).", "melt, quench and vibrations of the glass with PET-MAD, 6 runs (102 atoms): 1,835 to 2,426 s each on 4 vCPUs (AMD EPYC).", "r²SCAN relaxation of the glass in our DFT code, 6 runs (102 atoms): 229 to 603 s each on 16 vCPUs (AMD EPYC).", "levels of the glass in our DFT code, once with HSE06 and twice with dielectric-dependent PBE0, 6 runs (102 atoms): 253 to 460 s each on 16 vCPUs (AMD EPYC, Intel Xeon).", "melt and quench of the film with PET-MAD, 16 runs (128 atoms): 971 to 2,256 s each on 4 vCPUs (AMD EPYC, Intel Xeon).", "relaxation of the sheet on the film with PET-MAD and D3, 16 runs (164 atoms): 318 to 765 s each on 4 vCPUs (AMD EPYC, Intel Xeon).", "r²SCAN+rVV10 relaxation of the stack in our DFT code, 16 runs (164 atoms): 89 to 148 s each on 16 vCPUs (AMD EPYC)."]}